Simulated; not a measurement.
{"formula": "Ca3RuN3", "space_group": "Cmcm", "property": "magnetic ground state among collinear orders", "method": {"name": "r²SCAN", "program": "dft", "known_error": "On insulators without a U in our tests, it told rightly whether a magnet has a net moment or is an antiferromagnet in 124 of 135, missed measured ordered moments by 0.4 μB on average, and gave an order to 9 of 22 that really have none. Its competing phases and elements may have used any of our builds. Put on one zero, their energies agreed within 0.13 meV per atom in nine of ten, but about one magnetic run in fifty ended in another state."}, "notes": ["The moments are spins alone, and a site's is that within a sphere whose radius is about 0.4 of its atom's shortest bond.", "A label such as N1 counts that element's sites, in the structure's order."], "caution": "Some of these results are doubtful; see the notes after them.", "structure": {"cell": {"a": 8.51, "b": 10.323, "c": 4.983}, "sites": [["Ca", "4c", 0, 0.1058, 0.25], ["Ca", "8g", 0.2157, 0.3831, 0.25], ["Ru", "4c", 0, 0.6907, 0.25], ["N", "4c", 0, 0.8779, 0.25], ["N", "8g", 0.2031, 0.6232, 0.25]], "relaxed_in": "r²SCAN", "starting_structure": "a calculated one from the Alexandria database"}, "values": {"magnetic_order": "antiferromagnetic", "kind_of_order_is_decided_in_this_method": true, "net_moment_μB_per_formula_unit": 0.0, "site_moments_μB": {"Ru": [0.39, -0.39], "N1": [0.04, -0.04], "N2": [0.13, -0.13]}, "list_of_orders": [{"order": "the ground state's order (spins opposed in all of the Ru–Ru pairs at 4.68 Å, all at 5.07 Å and none at 6.69 Å)", "energy_meV_per_magnetic_atom": -25}, {"order": "spins opposed in half of the Ru–Ru pairs at 4.68 Å, half at 5.07 Å and half at 6.69 Å", "energy_meV_per_magnetic_atom": -23}, {"order": "spins opposed in all of the Ru–Ru pairs at 4.68 Å, half at 5.07 Å and half at 6.69 Å", "energy_meV_per_magnetic_atom": -23}, {"order": "spins opposed in half of the Ru–Ru pairs at 4.68 Å, half at 5.07 Å and none at 6.69 Å", "energy_meV_per_magnetic_atom": -22}, {"order": "parallel spins", "energy_meV_per_magnetic_atom": 0}]}, "ground_state": {"method": "r²SCAN", "program": "dft", "energy_above_hull_meV_per_atom": 0}, "notes_on_the_results": {"notes": ["By their coarse meshes of k-points, the list's energies can be several meV off.", "Learned potentials relaxed some other structures of this formula and put them higher, and DFT didn't calculate them, so one may still be lower.", "Spins are opposed in all of the Ru–Ru pairs at 4.66 Å and in none at 4.98 Å. The spins form alternating (110) layers, 2.5 to 4.1 Å apart.", "This is the lowest state found from ten collinear starts. The list's distances and energies, per Ru, are from rougher runs with fewer k-points, on the structure relaxed from parallel spins. With the two compared states relaxed and with the full k-points, this state lies 26 meV per Ru below parallel spins. The list leaves out further states, from −21 up.", "Calculated moments can open a gap as narrow as this crystal's in one that is really a metal, as r²SCAN's do in TaSe₂, though a real gap may also be wider.", "The ground state leaves out spin–orbit coupling, which is strong on Ru, and can change or remove the moments, and with them the order and any gap."]}}